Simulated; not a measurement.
{"formula": "La8Ga2Sn", "space_group": "C2/m", "property": "relaxed structure and formation energy", "method": {"name": "r²SCAN", "program": "dft", "known_error": "On alloys and other crystals with few anions or none in our tests, it missed measured formation enthalpies by 0.05 eV per atom and volumes by 1.5% on average. Its competing phases and elements may have used any of our builds. Put on one zero, their energies agreed within 0.13 meV per atom in nine of ten, but about one magnetic run in fifty ended in another state."}, "notes": ["The values with spin–orbit coupling rest on a further run, with no atom moved. All the others leave it out.", "The hull is built from a list of measured and predicted phases of these elements, in the same method. Most of those were relaxed by a learned potential and then loosely by DFT, which in a few left the potential's cell as it was.", "The states at the Fermi level are averaged over about 0.1 eV.", "A label such as La1 counts that element's sites, in the structure's order.", "The formation energy is relative to double hcp La, α-Ga and grey Sn.", "Our list of phases has no other structure of this formula, so none was compared.", "r²SCAN puts grey tin, the reference for Sn, about 0.1 eV per atom too far below white tin, the metal (against the real difference in Mehl et al., arXiv:2010.07168). So a metal's formation energy can be about 0.1 eV too high for each Sn atom, as our fit to measured intermetallics also finds, with a wide scatter. That changes its energy above the hull only where elemental Sn is a competing phase."], "structure": {"cell": {"a": 17.955, "b": 4.939, "c": 8.305, "beta": 111.44}, "sites": [["La", "4i", 0.1119, 0, 0.4415], ["La", "4i", 0.1718, 0, 0.9282], ["La", "4i", 0.338, 0, 0.7453], ["La", "4i", 0.4459, 0, 0.2577], ["Ga", "4i", 0.2828, 0, 0.3212], ["Sn", "2a", 0, 0, 0]], "relaxed_in": "r²SCAN", "before_relaxation": {"source": "a calculated one from the Alexandria database", "space_group": "C2/m", "cell": {"a": 17.888, "b": 4.972, "c": 8.257, "beta": 111.26}, "sites": [["La", "4i", 0.1105, 0, 0.4438], ["La", "4i", 0.1725, 0, 0.9273], ["La", "4i", 0.3386, 0, 0.7491], ["La", "4i", 0.4476, 0, 0.2582], ["Ga", "4i", 0.283, 0, 0.3236], ["Sn", "2a", 0, 0, 0]]}}, "values": {"formation_energy_eV_per_atom": -0.441, "energy_above_hull_meV_per_atom": 46, "cohesive_energy_eV_per_atom": 4.11, "band_gap_eV": 0.0, "states_at_fermi_level_per_eV_per_atom": 0.84, "unenhanced_sommerfeld_coefficient_mJ_per_K2_per_mol_of_atoms": 1.98, "density_g_per_cm3": 6.63, "volume_Å3_per_atom": 31.16, "magnetic_order": "none", "formation_energy_with_spin_orbit_eV_per_atom": -0.44, "band_gap_with_spin_orbit_eV": 0.0, "states_at_fermi_level_with_spin_orbit_per_eV_per_atom": 0.84, "dimensions_of_bonding": 3, "is_polar": false, "nearest_neighbours_Å": {"La–Ga": 3.14, "La–La": 3.21, "La–Sn": 3.35}, "neighbours": {"La1": "8 La (2 at 3.21 and 6 at 3.74 to 3.92 Å), 3 Ga (2 at 3.29 and 1 at 3.56 Å) and 1 Sn at 3.48 Å", "La2": "3 Ga (1 at 3.14 and 2 at 3.51 Å), 8 La at 3.25 to 3.81 Å and 1 Sn at 3.35 Å [distorted cuboctahedron]", "La3": "3 Ga (2 at 3.20 and 1 at 3.29 Å), 8 La (2 at 3.21 and 6 at 3.72 to 3.98 Å) and 2 Sn at 3.81 Å", "La4": "1 Ga at 3.16 Å, 9 La (2 at 3.25 and 7 at 3.74 to 3.98 Å) and 2 Sn at 3.62 Å [distorted cuboctahedron]", "Ga": "10 La at 3.14 to 3.56 Å", "Sn": "12 La at 3.35 to 3.81 Å [cuboctahedron]"}, "lowest_mixture_of_other_formulas": [{"formula": "La3Ga", "space_group": "P2_1/c", "share_of_atoms": 0.545, "formation_energy_eV_per_atom": -0.38, "structure_is_from": "our own calculations"}, {"formula": "La6GaSn2", "space_group": "P-62m", "share_of_atoms": 0.409, "formation_energy_eV_per_atom": -0.684, "structure_is_from": "Alexandria"}, {"formula": "La", "share_of_atoms": 0.045}], "energy_above_that_mixture_meV_per_atom": 46}, "notes_on_the_results": {"notes": ["DFT reaches this structure both by itself and after a learned potential has taken the relaxation's first steps. No distortion of lower symmetry was looked for, except any that an order of spins or orbitals brings, so the crystal may be unstable against one.", "No lower state came from starting with parallel or opposed spins. The first, coarse run had moments, which died in the relaxation."]}, "run_times": {"relaxation_and_ground_state": ["The learned potential PET-MAD, first guess at the structure, which DFT may not use (11 atoms): 19 s on 4 vCPUs (AMD EPYC).", "r²SCAN single point, 3 runs (11 atoms): from 24 s (120 k-points, light settings) to 62 s (24 k-points, spin-polarised) on 4 vCPUs (Intel Xeon), summing to 2.4 min.", "r²SCAN single point, 18 runs (11 atoms): from 8 s to 55 s (both of those: 120 k-points, spin-polarised, light settings) on 16 vCPUs, summing to 9.5 min.", "r²SCAN relaxation, 3 runs (11 atoms): from 19 s (48 k-points, 6 steps) to 93 s (135 k-points, spin-polarised, 7 steps) on 16 vCPUs (Intel Xeon), summing to 2.7 min.", "r²SCAN single point with band energies (11 atoms, 135 k-points, bands at 204 k-points): 32 s on 16 vCPUs (Intel Xeon).", "r²SCAN single point with density of states (11 atoms, 72 k-points, 576-point k-mesh for the density of states): 11 s on 16 vCPUs (AMD EPYC).", "r²SCAN+SOC single point with density of states (11 atoms, 72 k-points, 576-point k-mesh for the density of states): 2.9 min on 16 vCPUs (Intel Xeon).", "Together these used 4.4 vCPU-hours."]}}